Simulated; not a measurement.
{"title": "Ta dissolved in Hf", "series": ["Guests in Hf, on the host's site", "Ta in elemental metals, on the host's site"], "method": "Plane-wave PAW DFT in our DFT code, in a neutral periodic cell of the ideal crystal, of fixed size, at 0 K, with no zero-point energy or spin–orbit coupling. The learned potential PET-MAD-S 1.6 proposed starting structures, and gives none of the values. r²SCAN relaxed them with quicker settings: a 2×2×2 k-mesh, a smearing of 0.2 eV, coarser grids, larger cores for a host's late metals, and plane waves that fade out around 390 eV. r²SCAN's energies are single points at those structures, on a 5×5×5 mesh (interpolated from a coarser one) with that cutoff at 390 eV and a search for lower electronic and magnetic states, and are extrapolated from a smearing of 0.1 eV to none. PBEsol, RPBE and optB86b-vdW gave single points on the coarse mesh, with spin only where r²SCAN has moments and with those structures stretched to each one's own lattice, and take r²SCAN's correction for the mesh. Tantalum has 13 valence electrons.", "definitions": "A solution energy is that of putting one guest atom in the crystal, and is positive where that costs energy. The guest comes from body-centred cubic Ta. A removed host atom joins the host. A relaxation volume is by how much the defect would swell the crystal at a fixed shape (which the bulk modulus also assumes), from the cell's pressure. The strain energy is roughly what that swelling would take off the solution energy, and hasn't been taken off. A route's highest saddle includes the making of any vacancy, and so is its activation energy in equilibrium, along its easiest direction. Routes and sites that aren't listed aren't compared, and may be lower.", "known_errors": "These solution energies haven't been checked against measurements. In metals, solutes' activation energies by vacancies were on average 6% off the measured ones, and their differences 74%. That misses our mark for the differences. In tests, a final mesh 1.6 times as dense moved 9 solution energies by 0.03 eV on average (0.9% of their size, and 0.06 eV at most). Cells of twice the size moved 15 solution energies by 0.05 eV on average (1.4% of their size, and 0.19 eV at most). VASP in our DFT code's place moved 9 solution energies by 0.01 eV on average (0.3% of their size, and 0.03 eV at most).", "host": {"name": "Hf", "structure": "hexagonal close-packed", "space_group": "P6_3/mmc (194)", "r²SCAN lattice constants, Å": [3.199, 3.199, 5.047], "r²SCAN bulk modulus, GPa": 110, "supercell": "96 sites, at least 12.79 Å from their images"}, "sites": {"on the Hf site": {"solution energy, eV": {"r²SCAN": 0.62, "PBEsol": 0.61, "RPBE": 0.59, "optB86b-vdW": 0.59}, "agreement": "r²SCAN, PBEsol, RPBE and optB86b-vdW put it from 0.59 to 0.62 eV, a spread of 5% of r²SCAN's value.", "in r²SCAN": {"guest's nearest atoms' distances, Å": {"Hf": [3.09, 3.09, 3.09, 3.09, 3.09, 3.09, 3.16, 3.16, 3.17, 3.17, 3.17, 3.17]}, "guest's moment, μB": 0.0, "relaxation volume, Å³": -4.6, "those distances in the perfect crystal, Å": {"Hf": [3.13, 3.13, 3.13, 3.13, 3.13, 3.13, 3.2, 3.2, 3.2, 3.2, 3.2, 3.2]}, "guest's distance from the site, Å": 0.01, "largest move of a host atom, Å": 0.04, "strain energy of the fixed cell, eV": 0.0, "atoms around the guest (x y z from it, Å)": "Hf -1.57 -0.90 -2.50; Hf 0.00 1.81 -2.50; Hf 1.57 -0.91 -2.51; Hf -1.57 -0.90 2.51; Hf 0.00 1.81 2.51; Hf 1.57 -0.90 2.51; Hf 1.57 -2.74 0.00; Hf 3.16 0.01 0.00; Hf -1.58 -2.74 0.00; Hf -3.17 0.02 0.00; Hf 1.59 2.75 0.00; Hf -1.60 2.74 0.00"}}}, "compared": {"each route's highest saddle over the guest on its lowest site, eV": {"by vacancies": {"r²SCAN": 3.53, "PBEsol": 3.27, "RPBE": 3.19, "optB86b-vdW": 3.23}}}, "run_times": ["r²SCAN relaxation of the perfect supercell, in our DFT code (96 atoms): 105 s on 16 vCPUs (AMD EPYC).", "r²SCAN single points at the full cutoff, on the fine mesh with a search for lower electronic states, and on the coarse mesh, in our DFT code (96 atoms): 1,167 s on 32 vCPUs (AMD EPYC).", "single points in PBEsol, RPBE, optB86b-vdW, in our DFT code (96 atoms): 333 s on 8 vCPUs (AMD EPYC).", "relaxations of a reference crystal or molecule in each functional, in our DFT code, 4 runs (1 to 2 atoms): 5 to 14 s each on 8 vCPUs (AMD EPYC).", "a search for single sites' forms with the learned potential PET-MAD-S 1.6, which only proposes structures (96 atoms): 40 s on 4 vCPUs (Intel Xeon).", "r²SCAN relaxations of one site, in our DFT code (96 atoms): 593 s on 8 vCPUs (Intel Xeon 6975P-C).", "r²SCAN single points at the full cutoff, on the fine mesh with a search for lower electronic states, and on the coarse mesh, in our DFT code (96 atoms): 58 s on one H100.", "single points in PBEsol, RPBE, optB86b-vdW, in our DFT code (96 atoms): 15 s on one H100."]}